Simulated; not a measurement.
{"formula": "Pr5C2Br8", "space_group": "P-1", "property": "electric field gradients and quadrupole couplings", "method": {"name": "r²SCAN+rVV10", "program": "our DFT code", "known_error": "In our tests on 74 crystals, 83 quadrupole couplings of various elements lay typically 10% from the measured ones, and within 25% four times in five, though small ones can be far off."}, "notes": ["The gradients are for atoms at rest. Vzz is the tensor's principal value of largest size. A coupling is the size of eQVzz/h, for the isotope's tabulated quadrupole moment Q (Stone, IAEA, INDC(NDS)-0833, 2021). A site's number counts its element's sites in the structure's order.", "Any hyperfine field from the 4f moments of Pr is left out.", "The remaining notes are on the crystal's structure and ground state.", "Pr is calculated as trivalent, with its 4f electrons held in the core, so their moment and levels are left out. Its PAW file is pslibrary's, regenerated with an added f projector that was set by agreement with VASP."], "caution": "Some of these results are doubtful; see the notes after them.", "structure": {"cell": {"a": 9.139, "b": 12.229, "c": 16.758, "alpha": 100.19, "beta": 89.89, "gamma": 95.75}, "sites": [["Pr", "2i", 0.0528, 0.242, 0.2546], ["Pr", "2i", 0.0851, 0.9333, 0.115], ["Pr", "2i", 0.1199, 0.1489, 0.4671], ["Pr", "2i", 0.1626, 0.014, 0.6987], ["Pr", "2i", 0.182, 0.8693, 0.3232], ["Pr", "2i", 0.2431, 0.498, 0.1967], ["Pr", "2i", 0.3255, 0.2309, 0.0544], ["Pr", "2i", 0.3368, 0.435, 0.4095], ["Pr", "2i", 0.3737, 0.1299, 0.2736], ["Pr", "2i", 0.41, 0.6124, 0.7767], ["C", "2i", 0.1011, 0.0233, 0.2486], ["C", "2i", 0.1082, 0.0723, 0.3307], ["C", "2i", 0.3201, 0.2968, 0.1933], ["C", "2i", 0.3245, 0.3466, 0.2756], ["Br", "2i", 0.007, 0.8522, 0.9291], ["Br", "2i", 0.0176, 0.3582, 0.4322], ["Br", "2i", 0.0729, 0.5486, 0.7822], ["Br", "2i", 0.1238, 0.2329, 0.6561], ["Br", "2i", 0.1613, 0.7259, 0.1589], ["Br", "2i", 0.2048, 0.9311, 0.5129], ["Br", "2i", 0.2087, 0.429, 0.0192], ["Br", "2i", 0.2363, 0.1237, 0.8695], ["Br", "2i", 0.2487, 0.6433, 0.3678], ["Br", "2i", 0.2854, 0.8113, 0.7306], ["Br", "2i", 0.3435, 0.5005, 0.6007], ["Br", "2i", 0.3614, 0.7073, 0.9491], ["Br", "2i", 0.4004, 0.0084, 0.0955], ["Br", "2i", 0.4366, 0.2237, 0.4572], ["Br", "2i", 0.457, 0.3975, 0.815], ["Br", "2i", 0.4997, 0.9238, 0.3196]], "relaxed_in": "r²SCAN+rVV10", "starting_structure": "a calculated one from the Materials Project"}, "values": {"sites": {"Pr1": {"Vzz_1e21_V_per_m2": null}, "Pr2": {"Vzz_1e21_V_per_m2": null}, "Pr3": {"Vzz_1e21_V_per_m2": null}, "Pr4": {"Vzz_1e21_V_per_m2": null}, "Pr5": {"Vzz_1e21_V_per_m2": null}, "Pr6": {"Vzz_1e21_V_per_m2": null}, "Pr7": {"Vzz_1e21_V_per_m2": null}, "Pr8": {"Vzz_1e21_V_per_m2": null}, "Pr9": {"Vzz_1e21_V_per_m2": null}, "Pr10": {"Vzz_1e21_V_per_m2": null}, "C1": {"Vzz_1e21_V_per_m2": -2.57, "asymmetry": 0.1}, "C2": {"Vzz_1e21_V_per_m2": -2.69, "asymmetry": 0.1}, "C3": {"Vzz_1e21_V_per_m2": -2.47, "asymmetry": 0.12}, "C4": {"Vzz_1e21_V_per_m2": -2.58, "asymmetry": 0.05}, "Br1": {"Vzz_1e21_V_per_m2": 3.76, "asymmetry": 0.8, "Vzz_axis": "towards a neighbouring Pr", "isotope": "79Br", "quadrupole_coupling_size_MHz": 28.1, "highest_NQR_line_MHz": 15.5}, "Br2": {"Vzz_1e21_V_per_m2": 2.18, "asymmetry": 0.61, "Vzz_axis": "at 38° to its shortest bond (to Pr)", "isotope": "79Br", "quadrupole_coupling_size_MHz": 16.2, "highest_NQR_line_MHz": 8.61}, "Br3": {"Vzz_1e21_V_per_m2": -11.2, "asymmetry": 0.7, "Vzz_axis": "at 86° to its shortest bond (to Pr)", "isotope": "79Br", "quadrupole_coupling_size_MHz": 83.7, "highest_NQR_line_MHz": 45.1}, "Br4": {"Vzz_1e21_V_per_m2": 3.25, "asymmetry": 0.45, "Vzz_axis": "at 37° to its shortest bond (to Pr)", "isotope": "79Br", "quadrupole_coupling_size_MHz": 24.2, "highest_NQR_line_MHz": 12.5}, "Br5": {"Vzz_1e21_V_per_m2": -9.65, "asymmetry": 0.62, "Vzz_axis": "at 89° to its shortest bond (to Pr)", "isotope": "79Br", "quadrupole_coupling_size_MHz": 72.0, "highest_NQR_line_MHz": 38.3}, "Br6": {"Vzz_1e21_V_per_m2": 6.14, "asymmetry": 0.24, "Vzz_axis": "towards a neighbouring Pr", "isotope": "79Br", "quadrupole_coupling_size_MHz": 45.9, "highest_NQR_line_MHz": 23.1}, "Br7": {"Vzz_1e21_V_per_m2": -6.23, "asymmetry": 0.55, "Vzz_axis": "at 88° to its shortest bond (to Pr)", "isotope": "79Br", "quadrupole_coupling_size_MHz": 46.5, "highest_NQR_line_MHz": 24.4}, "Br8": {"Vzz_1e21_V_per_m2": 10.0, "asymmetry": 0.83, "Vzz_axis": "towards a neighbouring Pr", "isotope": "79Br", "quadrupole_coupling_size_MHz": 74.8, "highest_NQR_line_MHz": 41.5}, "Br9": {"Vzz_1e21_V_per_m2": -10.4, "asymmetry": 0.77, "Vzz_axis": "at 88° to its shortest bond (to Pr)", "isotope": "79Br", "quadrupole_coupling_size_MHz": 77.8, "highest_NQR_line_MHz": 42.6}, "Br10": {"Vzz_1e21_V_per_m2": -11.7, "asymmetry": 0.75, "Vzz_axis": "at 87° to its shortest bond (to Pr)", "isotope": "79Br", "quadrupole_coupling_size_MHz": 87.4, "highest_NQR_line_MHz": 47.6}, "Br11": {"Vzz_1e21_V_per_m2": -9.42, "asymmetry": 0.83, "Vzz_axis": "at 88° to its shortest bond (to Pr)", "isotope": "79Br", "quadrupole_coupling_size_MHz": 70.3, "highest_NQR_line_MHz": 39.0}, "Br12": {"Vzz_1e21_V_per_m2": -6.9, "asymmetry": 0.63, "Vzz_axis": "at 81° to its shortest bond (to Pr)", "isotope": "79Br", "quadrupole_coupling_size_MHz": 51.5, "highest_NQR_line_MHz": 27.4}, "Br13": {"Vzz_1e21_V_per_m2": 3.25, "asymmetry": 0.12, "Vzz_axis": "at 50° to its shortest bond (to Pr)", "isotope": "79Br", "quadrupole_coupling_size_MHz": 24.2, "highest_NQR_line_MHz": 12.2}, "Br14": {"Vzz_1e21_V_per_m2": 2.42, "asymmetry": 0.97, "Vzz_axis": "at 37° to its shortest bond (to Pr)", "isotope": "79Br", "quadrupole_coupling_size_MHz": 18.0, "highest_NQR_line_MHz": 10.3}, "Br15": {"Vzz_1e21_V_per_m2": -7.98, "asymmetry": 0.7, "Vzz_axis": "at 88° to its shortest bond (to Pr)", "isotope": "79Br", "quadrupole_coupling_size_MHz": 59.6, "highest_NQR_line_MHz": 32.1}, "Br16": {"Vzz_1e21_V_per_m2": 10.0, "asymmetry": 0.99, "isotope": "79Br", "quadrupole_coupling_size_MHz": 74.7, "highest_NQR_line_MHz": 43.0}}}, "ground_state": {"method": "r²SCAN+rVV10", "program": "our DFT code", "energy_above_hull_meV_per_atom": 0, "magnetic_order_without_4f_moments": "none"}, "notes_on_the_results": {"notes": ["In 10²¹ V/m², Vzz comes out as +8.23 (asymmetry 0.47) at Pr1, −11.6 (asymmetry 0.39) at Pr2, −17.0 (asymmetry 0.17) at Pr3, −11.1 (asymmetry 0.29) at Pr4, −10.5 (asymmetry 0.43) at Pr5, −4.72 (asymmetry 0.41) at Pr6, −9.26 (asymmetry 0.88) at Pr7, −13.7 (asymmetry 0.33) at Pr8, +6.14 (asymmetry 0.89) at Pr9 and −8.18 (asymmetry 0.71) at Pr10. That isn't given as a value, since the 4f electrons are frozen as a round shell, which leaves out their own gradient.", "By Löwdin's projections, Br10's p orbital along the axis of Vzz holds 1.88 electrons, and the two across it 1.75 each on average; Br3's p orbital along the axis of Vzz holds 1.89 electrons, and the two across it 1.76 each on average; Br9's p orbital along the axis of Vzz holds 1.89 electrons, and the two across it 1.77 each on average. These counts move charge from anions to cations, so they compare only between sites with like neighbours, and to about 0.03 electron. In our tests an imbalance of under 0.2 electron followed the gradient poorly.", "Where the asymmetry is near 1, Vzz's sign and axis say little.", "The remaining notes are on the crystal's structure and ground state.", "In r²SCAN+rVV10, a gap as narrow as this crystal's is often half the real one, or less."]}, "run_times": {"this_property": ["Our DFT code, r²SCAN+rVV10 single point with electric field gradients (60 atoms, 24 k-points): 89 s on 16 vCPUs (AMD EPYC).", "Our DFT code, r²SCAN+rVV10 single point (60 atoms, 24 k-points): 2.4 min on 16 vCPUs (AMD EPYC).", "Together these used 62 vCPU-minutes."]}}